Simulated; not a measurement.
{"formula": "K3MnCrO8", "space_group": "R3m", "property": "point defect", "of": {"defect": "F on O's site", "site": ["O", "3a", 0, 0, 0.8696]}, "method": {"name": "HSE06 supercell at one k-point, with the atoms held where r²SCAN left them after a search in PBEsol, and corrected for its size", "program": "VASP 6.6.1, with our DFT code for the band gap and the permittivities, and pydefect 0.10.1 for the correction"}, "notes": ["Only the nearest neighbours are listed, so longer bonds may be left out."], "caution": "Some of these results are doubtful; see the notes after them.", "values": {"host_band_gap_eV": 2.05, "stable_charges": [1, 0], "further_charges_may_be_stable": true, "transition_levels": [{"charges": "+1/0", "above_valence_band_eV": 1.32, "below_conduction_band_eV": 0.73}]}, "structure": {"cell": {"a": 5.755, "c": 21.16}, "sites": [["K", "3a", 0, 0, 0], ["K", "3a", 0, 0, 0.1935], ["K", "3a", 0, 0, 0.4054], ["Mn", "3a", 0, 0, 0.6066], ["Cr", "3a", 0, 0, 0.7921], ["O", "3a", 0, 0, 0.5316], ["O", "3a", 0, 0, 0.8696], ["O", "9b", 0.1547, 0.8453, 0.7653], ["O", "9b", 0.1821, 0.8179, 0.2984]], "relaxed_in": "r²SCAN", "starting_structure": "a calculated one from the Materials Project"}, "ground_state": {"method": "r²SCAN", "program": "our DFT code", "energy_above_hull_meV_per_atom": 8, "magnetic_order": "none"}, "notes_on_the_results": {"notes": ["Charges from +1 to −1 were calculated, in a supercell of 52 atoms whose images lie 9.7 Å apart. There, at one mean-value k-point, away from Γ, VASP relaxed eleven defect structures with PBEsol, and then, with r²SCAN, the best at each charge that the defect held. A relaxation stops, often at its first step in the second functional, once it is predicted to gain under 4 meV more in the first or 8 meV in the second, and that gain is counted. One that runs out of steps may have up to 50 meV left. The size correction (after Kumagai and Oba) uses a static permittivity of 5.7 to 8.5 by axis. Of three sites it is on the one that is lowest at a charge of +1, by 0.08 and 1.48 eV in PBEsol. Its other charges were started only there, and on another site its levels may differ. Of the four sites that O has, only three were calculated.", "VASP then ran HSE06 on two of the defect's structures and on the perfect cell, with the atoms held. Those are the states that were stable in r²SCAN or might become so, and the hybrid hasn't tested any other charge. The valence-band top is the perfect cell's highest level, moved by r²SCAN's step from its k-point to the true top, and the gap of 2.1 eV is HSE06's by our DFT code.", "As the Fermi level rises through the gap, the defect's charge goes from +1 to 0. (+1/0) lies 1.32 eV above the valence-band top and 0.73 eV below the conduction-band bottom. No negative state was found to be stable in the gap (but no starting structure put a second electron into the first one's distortion).", "Counting from the valence-band top, the study from r²SCAN's energies, in the same gap, has (+1/0) at 0.99 eV. That study's energy at a charge of 0 isn't plain r²SCAN's, whose self-interaction tends to spread a carrier. The trapped electron's energy is taken from its orbital, as calculated in the same structure without that carrier.", "At a charge of +1, it has 1 Cr at 1.76 Å, where O had 1 Cr at 1.64 Å. At a charge of 0, with one unpaired electron and 91% of the atoms' spin on one Mn, it has 1 Cr at 1.76 Å, where O had 1 Cr at 1.64 Å.", "At a charge of +1, HSE06 leaves a force of 0.9 eV/Å, net of any in the perfect cell, on an atom, so that state might gain up to some tenths of an eV by relaxing. With self-interaction taken out, the study in r²SCAN traps an electron 1.06 eV from the conduction-band bottom, at a charge of 0. Methods can differ by half an eV or more on such a carrier, even on one structure.", "At a charge of −1 the extra electrons spread widely from each of the search's usual starting structures that settled in PBEsol, whose conduction band lies too low. A DX centre isn't ruled out.", "The remaining notes are on the crystal's structure and ground state.", "At its size, the gap in r²SCAN is typically 20 to 40% too narrow, by our tests, and can be under half the real one."], "on_the_method": {"known_error": "Twenty donors' levels were 0.13 eV from measured ones on average, but the eight deeper than 0.1 eV were 0.3 off and the worst 1.2."}}, "run_times": {"this_property": ["Our DFT code, r²SCAN single point (13 atoms, 4×4×4 k-mesh): 12 s on 4 vCPUs (Intel Xeon).", "Our DFT code, HSE06 single point with band energies (13 atoms, 108 k-points, bands at 2 k-points): 93 s on 16 vCPUs (Intel Xeon).", "Our DFT code, r²SCAN single point with band energies (13 atoms, 108 k-points, bands at 4 k-points): 18 s on 4 vCPUs (Intel Xeon).", "Our DFT code, r²SCAN DFPT Γ-point phonons, permittivity and Born charges with their ground state (13 atoms, 128 k-points, further k-points of its own for the field's response): 52 s on 16 vCPUs (AMD EPYC).", "pydefect, finite-size charge corrections, 14 runs: 2 to 4 s each on 4 vCPUs, summing to 32 s.", "Its runs, timed or not, include those on the perfect crystal, and the semilocal search for the defect's structures."]}}